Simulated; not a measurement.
{"formula": "C12H18Cu4I4N4", "space_group": "P-1", "property": "band gap under pressure", "method": {"name": "r²SCAN+rVV10, from cells of slightly less and more volume with the shape and atoms relaxed, at 0 K", "program": "dft", "known_error": "In our tests of r²SCAN on nine mostly stiff crystals without moments, the gap's dE/d ln V was on average 1.0 eV from the measured one and its dE/dP 7 meV per GPa, though a soft crystal's error per GPa can be many times that."}, "notes": ["Its molecules, chains or layers are only weakly bound to one another, so the modulus, and any slope per GPa, is rough.", "The slopes leave out spin–orbit coupling, which can change them.", "The remaining notes are on the crystal's structure and ground state.", "r²SCAN binds monovalent Cu in halides too weakly against divalent Cu and the metal, by 0.3 to 0.5 eV for each Cu atom in our tests against measurement. So it makes the real CuCl, CuBr and CuI unstable, and halides with less Cu too stable.", "r²SCAN+rVV10 puts Cu's and Ag's filled d levels too high, so such a compound's gap is typically 0.6 to 1.1 eV too narrow, and can close."], "values": {"gap_slope_with_pressure_meV_per_GPa": 111, "gap_slope_with_log_volume_eV": -2.03, "least_direct_gap_slope_with_log_volume_eV": -2.02, "hydrostatic_bulk_modulus_GPa": 18.3}, "structure": {"cell": {"a": 4.169, "b": 10.231, "c": 12.201, "alpha": 108.78, "beta": 95.01, "gamma": 93.72}, "sites": [["N", "2i", 0.0584, 0.2316, 0.2132], ["N", "2i", 0.331, 0.095, 0.2851], ["H", "2i", 0.1305, 0.8987, 0.1619], ["H", "2i", 0.2123, 0.9303, 0.9298], ["H", "2i", 0.1695, 0.9573, 0.4275], ["H", "2i", 0.2385, 0.8754, 0.6076], ["H", "2i", 0.3145, 0.128, 0.5165], ["H", "2i", 0.2941, 0.64, 0.6132], ["H", "2i", 0.3467, 0.4426, 0.3867], ["H", "2i", 0.3706, 0.0492, 0.6917], ["H", "2i", 0.4128, 0.3409, 0.4786], ["Cu", "2i", 0.0223, 0.6111, 0.8442], ["Cu", "2i", 0.4961, 0.4516, 0.8468], ["C", "2i", 0.0342, 0.9043, 0.8546], ["C", "2i", 0.1331, 0.01, 0.1891], ["C", "2i", 0.2796, 0.2282, 0.2978], ["C", "2i", 0.3883, 0.0288, 0.4627], ["C", "2i", 0.4458, 0.3491, 0.3929], ["C", "2i", 0.4507, 0.9515, 0.6387], ["I", "2i", 0.0593, 0.6439, 0.2898], ["I", "2i", 0.4654, 0.3049, -0.0027]], "relaxed_in": "r²SCAN+rVV10", "starting_structure": "a measured one from the Crystallography Open Database"}, "ground_state": {"method": "r²SCAN+rVV10", "program": "dft", "energy_above_hull_meV_per_atom": 170, "band_gap_eV": 2.82, "band_gap_with_spin_orbit_eV": 2.76, "magnetic_order": "none"}, "notes_on_the_results": {"notes": ["With 2% less and more volume (steps of 0.02 in ln V), and the shape and atoms relaxed, the pressure changes by +0.40 and −0.33 GPa, which is a bulk modulus of 18.3 GPa. Each 1% of volume changes a by 0.28%, b by 0.31% and c by 0.36%, and the angles too.", "The r²SCAN+rVV10 gap changes by +42 meV when squeezed and by −40 meV when stretched, so dE/d ln V is −2.03 eV and dE/dP is 111.4 meV per GPa.", "The gap stays direct, so the least direct gap has nearly the same slope."]}, "run_times": {"this_property": ["r²SCAN+rVV10 relaxation in a fixed cell, 11 runs (42 atoms, 96 k-points): from 22 s (1 step) to 2.0 min (9 steps) on 16 vCPUs, summing to 16 min.", "r²SCAN+rVV10 single point with band energies, 3 runs (42 atoms, 20 k-points, bands at 47 k-points): 15 to 16 s each on 16 vCPUs (AMD EPYC), summing to 46 s.", "Together these used 4.5 vCPU-hours."]}}